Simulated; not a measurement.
{"formula": "CeMoO4Cl", "space_group": "Pc", "property": "an insulator's band gap by Slater's half-occupation idea, a semilocal stand-in for GW", "method": {"name": "the DFT-1/2 method, starting from the crystal as relaxed in r²SCAN+U (U = 1 eV on Ce and 2.7 eV on Mo)", "program": "VASP 6.6.1; Quantum ESPRESSO 7.5 for the free atoms' tabulated potentials", "run_in": "PBEsol-1/2", "in_general": "Ferreira, Marques and Teles's method (2008) adds to PBEsol the change in an atom's potential on losing half an electron, cut off to give the widest gap. It is self-consistent, without spin–orbit coupling. Against Tran and Blaha's measured gaps (2017), ours average 0.3 eV too wide for 32 semiconductors (at worst 1.0), and too narrow for five wide-gap oxides (0.5), seven wide-gap halides (1.0), and copper(I) oxide and halides (0.9). Quantum ESPRESSO's atomic code gives that change in the potential, and VASP the levels. Our own scripts trim the change, add it to the PAW data, choose the shells and radii, and find the band edges.", "caveats": ["In our one comparison with measurement for a top that lies on f orbitals, the gap came out about 0.9 eV too narrow.", "The method is poor for magnets. In our tests the gaps of Fe₂O₃, MnO and NiO lay 0.6, 1.6 and 3.3 eV under the measured ones, Cr₂O₃'s wasn't widened, and CoO's and EuO's stayed closed. Both spins have the same correction here, but Doumont, Tran and Blaha (2019) did little better on the first five with one that depends on the spin. It can also err the other way: ferromagnetic GdN got a least direct gap of 1.9 eV, for a measured optical gap of 0.9 (Trodahl et al., 2007).", "Its base functional and its rule for d shells were kept here partly because the alternatives overshot measured gaps further, and this crystal may have been among those compared."]}, "notes": ["The method is poor for magnets. In our tests the gaps of Fe₂O₃, MnO and NiO lay 0.6, 1.6 and 3.3 eV under the measured ones, Cr₂O₃'s wasn't widened, and CoO's and EuO's stayed closed. Both spins have the same correction here, but Doumont, Tran and Blaha (2019) did little better on the first five with one that depends on the spin. It can also err the other way: ferromagnetic GdN got a least direct gap of 1.9 eV, for a measured optical gap of 0.9 (Trodahl et al., 2007)."], "caution": "Some of these results are doubtful; see the notes after them.", "values": {"band_gap_in_PBEsol-1/2_in_eV": 0.14, "excess_of_the_least_direct_gap_over_the_band_gap_in_PBEsol-1/2_in_eV": 0}, "structure": {"cell": {"a": 9.585, "b": 5.846, "c": 7.906, "beta": 90.02}, "sites": [["Ce", "2a", 0, 0.053, 0], ["Ce", "2a", 0.419, 0.4463, 0.2489], ["Mo", "2a", 0.5666, 0.0019, 0.0325], ["Mo", "2a", 0.8526, 0.494, 0.7816], ["O", "2a", 0.4745, 0.2686, 0.5256], ["O", "2a", 0.4811, 0.2619, 0.9672], ["O", "2a", 0.5534, 0.0662, 0.2518], ["O", "2a", 0.6733, 0.5079, 0.2438], ["O", "2a", 0.7459, 0.016, 0.4973], ["O", "2a", 0.8649, 0.4318, 0.0013], ["O", "2a", 0.9391, 0.2311, 0.2757], ["O", "2a", 0.9441, 0.2388, 0.7177], ["Cl", "2a", 0.1876, 0.4852, 0.9961], ["Cl", "2a", 0.2316, 0.0113, 0.2487]], "relaxed_in": "r²SCAN+U (U = 1 eV on Ce and 2.7 eV on Mo)", "starting_structure": "a measured one from the Crystallography Open Database"}, "notes_on_the_results": {"notes": ["Band gap in PBEsol-1/2, by VASP, on the structure and in the magnetic order that r²SCAN+U gave: 0.14 eV, direct, at a point near k = (0.5, 0.16, 0). Both edges belong to the majority spin. It began from free atoms with the ground state's moments, so a shell that has a choice of orbitals may have filled others than the ground state's. Here k is in the reciprocal axes of the conventional cell.", "In plain PBEsol, the valence top's projection on the atoms' orbitals is 94% Ce f. Half an electron was taken from Ce 4f.", "The radius was scanned on a coarser k-mesh, where plain PBEsol gives no gap. With Ce 4f's potential cut off at 0.75, 0.88 and 1.02 Å, the gap is 0.13, 0.14 and 0.14 eV, so 0.93 Å was taken, at the peak of a curve through those.", "With the correction, the projection is 97% Ce f at the valence top, and 98% Ce f at the conduction bottom. Both edges have much Ce f in them. The correction lowers all of a shell's orbitals alike, so the method is unreliable for such a gap. In our one comparison with measurement for a top that lies on f orbitals, the gap came out about 0.9 eV too narrow.", "Band gap in r²SCAN+U itself, by our DFT code in the ground state: 1.29 eV, direct, at the zone-boundary point k = (0.5, 0, 0).", "Moments within atomic spheres in PBEsol-1/2: Ce 0.98 μB (r²SCAN+U has 0.95)."], "on_the_method": {"caveats": ["Band gap in PBEsol-1/2, by VASP, on the structure and in the magnetic order that r²SCAN+U gave: 0.14 eV, direct, at a point near k = (0.5, 0.16, 0). Both edges belong to the majority spin. It began from free atoms with the ground state's moments, so a shell that has a choice of orbitals may have filled others than the ground state's.", "With the correction, the projection is 97% Ce f at the valence top, and 98% Ce f at the conduction bottom. Both edges have much Ce f in them. The correction lowers all of a shell's orbitals alike, so the method is unreliable for such a gap."]}}, "run_times": {"this_calculation": ["VASP, PBEsol-1/2 ground state and band-edge search, with the coarser runs that choose the correction (28 atoms, 24 k-points, spin-polarised): 8.7 h on 16 vCPUs (AMD EPYC)."]}}